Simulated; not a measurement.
{"film": "amorphous In–Ga–Sn oxide (In:Ga:Sn = 4:1:1)", "defect": "a proton", "series": "Protons in whole cells of amorphous oxides, from film to film", "method": "Plane-wave PAW DFT in our DFT code, at the one k-point (¼, ¼, ¼) and at the film's own fixed lattice. r²SCAN found the structures, with the middle of a smooth cutoff at 330 eV in the searches and then at 540 eV. HSE06, DD-PBE0 and HISS are single points at those structures, at 510 eV. DD-PBE0 has 1/ε∞ = 0.254 of exact exchange, by the film's calculated ε∞, and HISS is a double range-separated hybrid. An even number of electrons was relaxed without spin, and then tested for a lower magnetic state in r²SCAN, but not in the hybrids. \"HSE06, relaxed\" has each structure converged again in HSE06. The search alone was at the k-point (½, ½, ½). A site is named by the metals about its O in the perfect film. The proton was relaxed from three starts on every O, and from more on the lower ones, with no anneal of the film. The hydride was relaxed in holes throughout the cell, and again about the lowest. A minimum or a hop wasn't kept if its atoms that move over 0.5 Å are 20 or more, and form a chain across the cell, and so join their own images. A glass can relax for good when it's disturbed. So at low or limiting minima the defect was undone and the film relaxed, and any gain of over 0.05 eV was added back there, and at each minimum that is nearer to that film than to the first. That test can miss a gain, so a low site may still owe some of its depth to one. It can also find a gain that a form hadn't taken, which puts that form too high. At −1, H was also searched throughout the cell as a hydroxyl beside two electrons that metals trap, mostly by drawing two metals together as the O between them made way, or by making room for a lone pair on any Sn, Sb or Ge. That search was at (¼, ¼, ¼), and passed over any form whose undoing left the glass itself lower. Each such form has its own correction for images. It had no hops, so how fast it arises is unknown. The table's energies are r²SCAN single points at 540 eV on the search's structures. An O's lowest minimum may also be one that the search for hops came upon, and the low sites were searched hardest. The cell's lowest were relaxed again at 540 eV. A formation energy has the Fermi level at the same method's conduction edge, with the atoms at rest, counts O from ½O₂ and H from ½H₂, and has Kumagai and Oba's correction for a charge's images, as the mean over the cell's converged structures at that charge. The level is the Fermi level at which the lowest forms that were found at the two charges tie, wherever they lie in the cell. It's counted from that edge, so one in the gap is negative. Lengths, charges and harmonic wavenumbers are r²SCAN's. A metal counts as bonded to O and to H within 2.65 and 2.45 Å for In, 2.35 and 2.2 Å for Ga and 2.6 and 2.35 Å for Sn. A bond to O is broken or made if it passes that by 0.15 Å on both sides.", "film's_making": "The film is modelled by 6 cubic and periodic cells of 155 atoms, with no surface and no hydrogen of their own. They're fully oxidised (In at +3, Ga at +3, Sn at +4), so no cation dopes them, and they have no carriers. A learned potential cooled each from a melt, at 30 K/ps from 1,900 to 700 K, at no pressure. Its cations began mixed at random, and cells so small can't show whether they would separate. r²SCAN relaxed the cells to zero pressure, though a cube keeps a shear stress, mostly of 1 to 2 GPa, and aged them: it put a vacancy (neutral, and +2) or a proton at each O, or a hydride beside each metal atom, relaxed, undid that and relaxed again, and kept forms that were over 0.04 eV lower with no O–O or metal–metal bond. A wider search can still find lower ones. A sputtered or ALD film isn't made so, and its structure may differ.", "known_errors": "The following tests are of the same methods in amorphous In–Ga–Zn oxides, and not in this film. In six cells of different compositions, r²SCAN's search for the proton went on with more starts at every O and about 70% more hops, which lowered the lowest site in one, by 0.06 eV. An anneal by a learned potential, of 32 ps at up to 900 K, then led to a deeper site in two, by 0.12 and 0.18 eV (9 and 15% of the long-range barrier), or in all six, by up to 0.5, if changes that span the cell count. None of those cells was of lowered density. Some of a site's depth in a hybrid may be a gain of the film's that r²SCAN lacks. The remaining tests were of defects at single sites in such films. Forms in five compositions were relaxed again in cells eight times as large, in r²SCAN at the lower cutoff and with no new search. Some bare vacancies then gave their electrons to the band, and fell by 0.4 to 1.5 eV (30% of r²SCAN's gap or more), so the small cell can hold forms that a film wouldn't. They were all three neutral ones whose filled level lay within 0.3 eV of the conduction edge, three of 13 from there to 0.7, and seven of nine at +1 within 0.6, but none of 13 deeper forms. With electrons kept at the defect, 39 levels moved by 0.05 eV (root mean square; 4% of that gap), and 81 formation energies by 0.06, but 20 others, in which more than five atoms move over 0.5 Å, by 0.18 (15%). At the same structures, 16 r²SCAN levels differed in VASP by 0.04 eV, and 40 formation energies by 0.07 (root mean squares; 3 and 5% of the gap). From each method's conduction edge, 29 levels lay on average 0.57 eV higher in r²SCAN than in the RPA with G₀W₀'s edge, and 0.40 higher in HSE06 (19 and 14% of G₀W₀'s gap). DD-PBE0's and HISS's differed from the RPA's by 2 and 5% of it (root mean squares), though their gaps are 17% wider. Those tests were made before the hydroxyl was searched at −1. With about twice the starts its energy stayed within 0.05 eV at 17 of 24 sites, fell at six, by up to 0.3 eV (about 25% of r²SCAN's gap), and rose at one, by 0.4. A site then also starts from the whole cell's other minima, which lowered about one in eight, by a median of 0.3 eV and up to 1.2. Others may be missed by as much. In cells eight times as large, 20 forms with two electrons trapped beside one H were relaxed again too. Five of the nine whose filled level lay over r²SCAN's conduction edge or within 0.3 eV of it gave them to the band, but none of 11 deeper ones. With their electrons kept, their levels moved by 0.05 eV (root mean square; 3% of r²SCAN's gap). With the hydroxyl, 13 r²SCAN levels differed in VASP by 0.02 eV (2% of the gap), and 11 lay on average 0.57 eV over the RPA's, HSE06's 0.36 over, DD-PBE0's 0.04 under and HISS's 0.06 over (19, 12, 1 and 2% of G₀W₀'s gap). The correction for images puts its whole charge at the H, which by a model of two point charges lowers its level by about 0.02 eV.", "lab_check": "Nothing that this method gives for defects in this film has been checked against measurements. Against six measured amorphous oxides with Sn or Mg, HSE06's gaps were on average 31% too narrow, and HISS's and DD-PBE0's 12 and 15% off (root mean squares). What follows is of the same method in oxides of In, Ga and Zn alone. We found no measured thermodynamic level or formation energy of this defect in an amorphous film, so those and their trends with composition are unchecked. r²SCAN and HSE06 make H a shallow donor in crystalline ZnO, In₂O₃ and β-Ga₂O₃, as H or muonium is observed to be, while DD-PBE0 and HISS put its (+1/−1) level 0.3 eV under β-Ga₂O₃'s conduction edge. In dense amorphous InGaZnO₄ each method makes the lowest H⁺ stabler than the lowest H⁻ up to the conduction edge, in all eight cells, and in HSE06 no neutral atom was stable at any of 58 sites, as measured carriers and muons imply. A hydroxyl beside two trapped electrons, which was searched after that check, is stabler than the cell's lowest H⁺ at the edge in one of them in DD-PBE0 and HISS, and in none in r²SCAN or HSE06. With no bar set, H⁻'s filled level there (at the 50 or so sites where it stood out from the valence band) was on average 27% shallower in HSE06 than a measured state that grows with H but may be OH's, and 3 to 6% deeper in HISS and DD-PBE0. Five of hydrogen's harmonic wavenumbers in crystalline ZnO and In₂O₃ were 5.3% from measured ones in r²SCAN (root mean square, with the stretches' anharmonicity taken out), which just misses our bar of 5%. HSE06's gap of amorphous InGaZnO₄ is 21% under measured ones, and DD-PBE0's and HISS's are 8 to 9% over.", "cell": {"name": "cell 6", "atoms": "In40 Ga10 Sn10 O95", "side_Å": 12.57, "film's_density_g/cm³": 6.61, "defects_per_cm³": "5e+20"}, "table_in_r²SCAN": {"columns": "the O and its metals; and at its lowest minimum, H's distances to that O and to the next in Å, the furthest move of an atom of the film in Å, and the energy. Energies are in eV, over the table's lowest.", "rows": ["60 In3Sn 0.986 2.01 0.3 1.13", "61 In3Sn 0.997 1.60 0.3 1.76", "62 In4 0.971 2.45 0.5 1.02", "63 In4 0.983 1.86 1.0 1.39", "64 InGa2 1.024 1.54 1.0 1.02", "65 In4 0.985 1.72 0.8 0.67", "66 Ga2Sn 0.972 2.37 0.3 0.93", "68 In4 0.982 2.04 0.5 1.22", "69 In3Sn 0.978 1.81 0.5 1.70", "70 In3Ga 0.964 2.46 1.5 0.90", "71 In2Ga2 0.983 1.97 0.6 2.10", "73 In2Sn 1.029 1.52 0.6 0.67", "74 InSn2 0.993 1.82 0.3 0.47", "75 In2Sn 0.975 2.15 0.4 0.67", "76 In2Sn 1.029 1.58 0.5 0.63", "77 In2Sn 0.995 1.88 0.4 1.53", "78 In2Ga 1.049 1.47 0.4 1.01", "79 In2Ga 0.979 2.22 0.4 1.09", "80 In3Sn 1.007 1.56 1.6 0.52", "81 In3Ga 0.981 2.24 1.1 1.48", "82 In3 1.009 1.61 0.3 0.90", "83 In2GaSn 1.045 1.54 0.5 2.03", "84 In2Sn 0.975 2.25 0.3 0.85", "85 In4 1.018 1.56 1.2 0.35", "86 In3 0.975 1.95 0.3 1.24", "87 In3 1.009 1.69 1.2 0.69", "88 In2Ga 1.025 1.49 0.4 0.50", "90 In2Sn 1.014 1.60 1.1 0.40", "91 In3Sn 1.004 1.70 0.9 1.48", "92 In2Sn 1.091 1.35 1.1 0.63", "93 In4 1.059 1.42 0.5 1.58", "94 In2GaSn 1.021 1.53 0.4 0.00", "95 In2Sn 0.986 1.87 0.2 0.57", "96 In3Sn 0.987 1.84 0.7 1.48", "97 In2Sn2 1.048 1.39 0.8 0.98", "98 InGa2 1.000 1.84 0.4 1.19", "99 In3Ga 1.006 1.52 0.8 1.09", "100 In3Ga 1.010 1.82 0.6 2.32", "101 In2Ga 0.978 2.18 0.2 0.78", "102 InSn2 0.981 2.08 0.6 0.79", "104 In3 1.026 1.46 0.3 0.26", "105 In5 0.975 1.89 0.5 1.36", "106 In2Sn 0.986 1.85 0.4 0.49", "107 InSn2 0.983 1.81 1.5 1.00", "108 In3Sn 0.998 1.56 1.0 0.78", "109 In2Ga 0.981 1.87 0.5 0.79", "110 In2Sn2 1.002 1.71 0.6 1.24", "111 In2Sn 0.991 1.78 1.1 0.10", "112 In4 0.997 1.81 0.6 1.48", "113 In2Sn 1.013 1.61 0.6 1.02", "114 In2Sn2 0.990 1.78 0.3 1.94", "115 In3 0.975 2.21 1.1 0.85", "116 In2Sn2 1.032 1.45 0.5 1.89", "117 InGaSn 1.019 1.55 0.3 1.15", "118 In3 0.967 2.25 0.5 1.07", "119 In3 0.977 1.80 0.2 0.49", "120 In2GaSn 0.989 1.78 0.3 1.29", "121 In4 0.986 1.89 1.1 1.06", "122 InSn2 0.985 1.88 0.5 1.20", "123 In3Ga 0.997 1.68 1.1 0.93", "124 In3 0.990 1.96 0.5 1.00", "125 In3Ga 1.028 1.53 1.1 0.97", "126 In3Sn 1.054 1.51 0.5 1.01", "127 In2Ga 0.971 2.88 0.3 1.25", "128 In2Ga 0.967 2.13 0.6 0.98", "129 InSn2 0.980 1.94 1.1 0.57", "130 InSn 1.015 1.60 0.7 1.01", "131 In3Sn 1.006 1.68 0.3 2.18", "132 In3Ga 0.980 1.84 0.5 0.95", "133 In4 0.974 2.33 0.8 1.33", "134 InSn2 0.976 1.97 0.7 1.00", "135 InSn2 1.060 1.44 0.7 1.07", "136 In2Ga 0.988 1.78 0.3 1.14", "137 In2GaSn 0.978 2.08 0.5 2.27", "138 In3Ga 0.986 1.96 0.7 1.08", "139 In4 0.993 1.76 0.6 1.45", "140 In2Ga 1.020 1.51 0.3 0.39", "141 In3Ga 0.971 2.31 0.9 1.58", "142 Ga3 0.970 2.02 0.6 0.43", "143 In2Ga 0.977 2.16 0.2 1.16", "144 In3Sn 1.002 1.75 0.4 1.41", "145 Sn2 0.990 1.83 0.5 0.46", "146 In3Ga 0.999 1.70 1.1 0.56", "147 InSn2 0.982 2.35 0.5 1.54", "149 In2Sn 1.001 1.60 0.3 0.62", "150 In3Ga 0.994 1.85 1.3 1.41", "151 In3 1.006 1.56 0.6 0.47", "152 In3Ga 0.992 1.68 1.1 0.66", "153 In4 1.044 1.39 0.4 1.09", "154 In3 1.016 1.58 1.2 0.67"], "mean_eV": 1.04, "standard_deviation_eV": 0.48, "mean_by_metals_eV": {"In2Sn": "0.68 at 12 sites", "In3": "0.76 at 10 sites", "In2Ga": "0.91 at 10 sites", "InSn2": "0.96 at 8 sites", "In4": "1.15 at 11 sites", "In3Ga": "1.16 at 12 sites", "In3Sn": "1.34 at 10 sites", "In2GaSn": "1.40 at 4 sites", "In2Sn2": "1.51 at 4 sites"}}, "O_on_which_no_minimum_was_kept": {"In3Ga": 1, "InGaSn": 1, "In2Ga2": 1, "In2Ga": 1, "In3Sn": 1}, "cell's_gap_eV": {"r²SCAN": 1.16, "HSE06": 2.16, "DD-PBE0": 2.89, "HISS": 3.15, "HSE06, relaxed": 2.25}, "lowest_at_charge_+1": [{"site": "O 94 (In2GaSn)", "its_metals_in_the_perfect_film_(and_how_many_O_each_has)": "Ga at 1.88 Å (5 O), Sn at 2.14 Å (5 O), In at 2.30 Å (6 O), In at 2.59 Å (7 O)", "hydrogen_is": "a hydroxyl", "hydrogen": [{"nearest_O_Å": 1.02, "next_O_Å": 1.53, "between_those_O_Å": 2.55, "nearest_O's_metals": "Ga at 1.92 Å (5 O), Sn at 2.37 Å (6 O), In at 2.43 Å (6 O)", "Bader_charge_e": 0.64}], "H's_wavenumbers_cm⁻¹": [2651, 1369, 1073], "film's_change": {"furthest_move": "O by 0.37 Å"}, "atoms_within_3.5_Å_xyz": "H 0.00 0.00 0.00; O -0.88 0.47 0.21; O 1.24 -0.85 -0.29; Ga -1.82 0.24 -1.45; O 0.39 -0.10 2.36; O -0.14 0.05 -2.45; Sn 0.08 1.87 1.87; Sn 1.44 -1.94 1.35; O -0.54 -2.49 1.08; In -1.74 -0.93 2.00; Sn 1.14 -1.52 -2.10; O 1.87 2.14 1.02; O -2.51 -1.47 -1.88", "formation_energy_eV": {"r²SCAN": -1.75, "HSE06": -1.69, "DD-PBE0": -1.38, "HISS": -1.4, "HSE06, relaxed": -1.65}}, {"site": "O 94 (In2GaSn)", "its_metals_in_the_perfect_film_(and_how_many_O_each_has)": "Ga at 1.88 Å (5 O), Sn at 2.14 Å (5 O), In at 2.30 Å (6 O), In at 2.59 Å (7 O)", "hydrogen_is": "a hydroxyl", "hydrogen": [{"nearest_O_Å": 1.041, "next_O_Å": 1.43, "between_those_O_Å": 2.47, "nearest_O's_metals": "Ga at 1.89 Å (5 O), In at 2.35 Å (6 O), Sn at 2.45 Å (5 O)", "Bader_charge_e": 0.64}], "H's_wavenumbers_cm⁻¹": [2301, 1397, 1122], "film's_change": {"furthest_move": "O by 1.09 Å", "move_over_0.5_Å": "9 O, 3 In and 2 Sn", "bonds_broken": "5 In–O and 2 Sn–O", "bonds_made": "3 In–O and 2 Sn–O"}, "atoms_within_3.5_Å_xyz": "H 0.00 0.00 0.00; O -0.87 0.53 0.22; O 1.07 -0.86 -0.40; Ga -1.76 0.43 -1.44; O 0.33 0.12 2.39; O -0.08 0.52 -2.45; In -1.52 -0.90 1.97; Sn 0.26 2.00 1.81; Sn 1.23 -0.96 -2.34; O -0.33 -2.58 1.13; O 1.91 2.03 0.69; Sn 1.72 -2.28 0.86; O -2.32 -1.30 -1.87", "formation_energy_eV": {"r²SCAN": -1.69, "HSE06": -1.65, "DD-PBE0": -1.34, "HISS": -1.39}, "notes": ["Converging it again in HSE06 moved an atom by 0.8 Å, to another structure, so that has no value."]}, {"site": "O 111 (In2Sn)", "its_metals_in_the_perfect_film_(and_how_many_O_each_has)": "Sn at 2.00 Å (5 O), In at 2.11 Å (6 O), In at 2.30 Å (6 O)", "hydrogen_is": "a hydroxyl", "hydrogen": [{"nearest_O_Å": 0.991, "next_O_Å": 1.79, "between_those_O_Å": 2.7, "nearest_O's_metals": "Sn at 2.09 Å (6 O), In at 2.24 Å (6 O)", "Bader_charge_e": 0.62}], "H's_wavenumbers_cm⁻¹": [3274, 1155, 862], "film's_change": {"furthest_move": "O by 1.06 Å", "move_over_0.5_Å": "2 O", "bonds_broken": "1 In–O and 1 Ga–O", "bonds_made": "1 In–O"}, "atoms_within_3.5_Å_xyz": "H 0.00 0.00 0.00; O 0.21 0.78 0.57; O 0.07 -1.75 -0.33; Sn -1.50 0.81 1.77; In 2.11 -0.07 1.39; O -2.52 -0.40 0.33; O -1.00 -1.11 2.33; O 2.85 -0.10 -0.63; O -1.48 -0.81 -2.44; Sn 0.01 -2.83 1.31; Sn -0.25 -2.41 -2.11; O 1.83 -1.98 1.77", "formation_energy_eV": {"r²SCAN": -1.65, "HSE06": -1.62, "DD-PBE0": -1.31, "HISS": -1.41, "HSE06, relaxed": -1.59}}], "lowest_H⁻_at_charge_−1,_from_162_starts": [{"hydrogen_is": "H on metal", "hydrogen": [{"nearest_O_Å": 2.568, "its_metals": "In at 1.85 Å (4 O), In at 1.98 Å (5 O)", "Bader_charge_e": -0.44}], "H's_wavenumbers_cm⁻¹": [1410, 1116, 557], "film's_change": {"furthest_move": "O by 0.95 Å", "move_over_0.5_Å": "2 O", "bonds_made": "1 In–O and 1 Sn–O"}, "atoms_within_3.5_Å_xyz": "H 0.00 0.00 0.00; In -1.54 0.72 -0.73; In 1.24 1.43 0.60; O -0.28 2.51 -0.44; O 0.01 -1.25 2.31; O 2.63 -0.12 0.20; O -2.40 -1.12 0.09; O 1.33 1.24 -2.29; O 0.45 -2.91 -0.21; In 1.71 -2.06 1.27; O 0.83 1.25 2.66; O -1.69 -0.02 -2.65; In -2.01 -1.39 2.17; O -2.34 0.85 2.19", "formation_energy_eV": {"r²SCAN": 1.21, "HSE06": 1.14, "DD-PBE0": 0.82, "HISS": 0.77, "HSE06, relaxed": 1.11}}, {"hydrogen_is": "H on metal", "hydrogen": [{"nearest_O_Å": 2.479, "its_metals": "In at 1.78 Å (4 O), In at 1.96 Å (5 O)", "Bader_charge_e": -0.39}], "H's_wavenumbers_cm⁻¹": [1681, 697, 632], "film's_change": {"furthest_move": "O by 0.97 Å", "move_over_0.5_Å": "2 O", "bonds_broken": "1 In–O", "bonds_made": "1 In–O"}, "atoms_within_3.5_Å_xyz": "H 0.00 0.00 0.00; In 1.73 -0.37 -0.24; In -1.84 0.49 -0.46; O -1.55 -1.41 -1.32; O 1.07 1.22 1.88; O -0.73 -1.81 1.69; O -0.57 1.91 -1.74; O 2.16 1.61 -0.92; O -2.45 0.36 1.59; O 1.67 -1.67 -1.96; O 2.06 -1.75 1.56; In -1.08 1.93 2.31; O -1.89 2.62 0.51; In -0.32 -1.25 -3.01; In -1.71 -3.00 0.10", "formation_energy_eV": {"r²SCAN": 1.33, "HSE06": 1.19, "DD-PBE0": 0.87, "HISS": 0.73, "HSE06, relaxed": 1.15}}], "level_(+1/−1)_with_H⁻_alone_at_−1,_from_the_conduction_edge_eV": {"r²SCAN": 1.48, "HSE06": 1.42, "DD-PBE0": 1.1, "HISS": 1.07, "HSE06, relaxed": 1.38}, "methods_agree_on_its_sign": true, "lowest_hydroxyls_beside_two_trapped_electrons_at_charge_−1,_from_378_starts": [{"hydrogen_is": "a hydroxyl", "hydrogen": [{"nearest_O_Å": 0.975, "next_O_Å": 2.38, "between_those_O_Å": 2.69, "nearest_O's_metals": "Sn at 2.07 Å (6 O), Sn at 2.11 Å (4 O)", "Bader_charge_e": 0.62}], "trapped_electrons": {"of_the_highest_filled_level": "Sn with 4 O has 30% (and gains 0.95 e)"}, "H's_wavenumbers_cm⁻¹": [3582, 1086, 557], "film's_change": {"furthest_move": "Sn by 2.71 Å", "move_over_0.5_Å": "2 Sn, 8 O and 1 In", "bonds_broken": "5 In–O, 1 Ga–O and 5 Sn–O", "bonds_made": "3 In–O and 3 Sn–O"}, "atoms_within_3.5_Å_xyz": "H 0.00 0.00 0.00; O 0.35 0.46 0.79; O -0.81 1.91 -1.16; O -0.59 -1.21 -1.97; O 1.20 -2.12 0.39; Sn 0.61 2.49 0.26; Sn 0.98 -0.90 2.22; O 2.58 0.52 -1.12; O -1.06 -1.21 2.42; O -2.95 0.08 -0.35; Ga -2.38 1.83 -0.02; O -1.25 2.69 1.24; In 2.61 -1.59 -1.11; In -0.22 -3.11 -1.26; O 2.67 0.27 2.18", "formation_energy_eV": {"r²SCAN": 0.24, "HSE06": -0.08, "DD-PBE0": -0.4, "HISS": -0.55, "HSE06, relaxed": -0.13}, "notes": ["Here, in r²SCAN, the highest filled level lies over the conduction edge or within 0.3 eV of it, so in a larger cell the band may take its electrons.", "The film doesn't go back once this form is undone, but in r²SCAN stays 0.49 eV over where it began, which could hide a gain of its own."]}, {"hydrogen_is": "a hydroxyl", "hydrogen": [{"nearest_O_Å": 0.996, "next_O_Å": 1.62, "between_those_O_Å": 2.57, "nearest_O's_metals": "In at 2.19 Å (6 O), Sn at 2.19 Å (4 O)", "Bader_charge_e": 0.62}], "trapped_electrons": {"of_the_highest_filled_level": "Sn with 4 O has 19% (and gains 0.62 e), Sn with 5 O has 13% (and gains 0.52 e)", "closest_of_those_metals": "Sn–Sn at 2.87 Å, against 3.44 in the perfect film"}, "H's_wavenumbers_cm⁻¹": [3081, 1210, 823], "film's_change": {"furthest_move": "O by 2.24 Å", "move_over_0.5_Å": "5 O, 3 Sn and 1 In", "bonds_broken": "6 In–O and 4 Sn–O", "bonds_made": "4 In–O and 2 Sn–O"}, "atoms_within_3.5_Å_xyz": "H 0.00 0.00 0.00; O 0.36 -0.40 -0.84; O -0.01 0.68 1.47; In 1.94 1.05 -1.29; Sn -0.71 -2.29 -1.16; In 1.68 -0.51 2.24; O 2.93 -0.12 0.28; O -2.16 -1.04 -1.74; O 1.65 -2.30 1.16; Sn -1.80 0.58 2.40; O -3.06 -0.57 0.98; In 1.16 2.70 1.54; O 1.69 2.92 -0.40; O 1.19 -2.61 -1.86; O 0.87 1.27 -3.06; Sn 2.78 -1.90 -0.78", "formation_energy_eV": {"r²SCAN": 0.36, "HSE06": 0.08, "DD-PBE0": -0.24, "HISS": -0.37, "HSE06, relaxed": 0.01}, "notes": ["The film doesn't go back once this form is undone, but in r²SCAN stays 1.33 eV over where it began, which could hide a gain of its own."]}, {"hydrogen_is": "a hydroxyl", "hydrogen": [{"nearest_O_Å": 0.983, "next_O_Å": 1.74, "between_those_O_Å": 2.71, "nearest_O's_metals": "In at 2.13 Å (5 O), In at 2.16 Å (6 O)", "Bader_charge_e": 0.6}], "trapped_electrons": {"of_the_highest_filled_level": "Sn with 5 O has 20% (and gains 0.74 e), In with 5 O has 14% (and gains 0.36 e)", "closest_of_those_metals": "Sn–In at 2.97 Å, against 3.54 in the perfect film"}, "H's_wavenumbers_cm⁻¹": [3295, 1092, 838], "film's_change": {"furthest_move": "O by 2.07 Å", "move_over_0.5_Å": "2 O", "bonds_broken": "1 In–O and 1 Sn–O"}, "atoms_within_3.5_Å_xyz": "H 0.00 0.00 0.00; O 0.01 0.97 -0.18; O 0.20 -1.71 0.22; In 1.53 -1.04 1.77; In -1.94 1.81 -0.32; O -2.66 -0.03 0.57; O -0.22 -0.17 2.73; In 0.84 -2.00 -1.73; O 2.55 0.87 0.73; In 1.03 2.41 1.06; O 1.37 -0.14 -2.48; In -1.98 -2.19 -0.32; O -1.97 1.20 -2.27; In 3.06 0.38 -1.32; In -0.04 1.55 -3.00; O -1.18 -2.21 -2.32; In -2.24 -0.32 2.65; O -0.65 3.43 0.21", "formation_energy_eV": {"r²SCAN": 0.58, "HSE06": 0.45, "DD-PBE0": 0.13, "HISS": 0.16, "HSE06, relaxed": 0.42}}], "that_level_with_the_lower_of_H⁻_and_a_hydroxyl_beside_two_trapped_electrons_eV": {"r²SCAN": 1.0, "HSE06": 0.8, "DD-PBE0": 0.49, "HISS": 0.43, "HSE06, relaxed": 0.76}, "methods_agree_on_that_one's_sign": true, "note_on_it": "In r²SCAN it rests on a shallow trap, whose electrons the band may take in a larger cell.", "notes": ["The defect was undone at 44 minima of charge +1, and the film gained under 0.05 eV at each."], "run_times": ["rough r²SCAN relaxations of a search, in our DFT code, 176 runs (155 to 156 atoms): 59 to 2,163 s each on 4 vCPUs (AMD EPYC, Intel Xeon).", "r²SCAN single points at the search's sites, with the search for lower states, in our DFT code, 4 runs (156 atoms): 90 to 129 s each on one H100.", "r²SCAN relaxation and single point, in our DFT code, 14 runs (155 to 156 atoms): 155 to 692 s each on 8 vCPUs (AMD EPYC, Intel Xeon).", "single points in HSE06, DD-PBE0, HISS, with the search for lower states, in our DFT code, 21 runs (155 to 156 atoms): 37 to 97 s each on one H100.", "HSE06 relaxation and single point, in our DFT code, 12 runs (155 to 156 atoms): 20 to 35 s each on one H100.", "single points in r²SCAN, HSE06, DD-PBE0, HISS, with the search for lower states, in our DFT code (155 atoms): 126 s on one H100.", "single points in HSE06, with the search for lower states, in our DFT code (155 atoms): 38 s on one H100.", "the whole cell's rough r²SCAN force constants, by finite differences, in our DFT code, 13 runs (156 atoms): 110 to 192 s each on one H100.", "r²SCAN saddle search and single point, in our DFT code, 9 runs (156 atoms): 168 to 716 s each on 8 vCPUs (AMD EPYC, Intel Xeon).", "HSE06 saddle search and single point, in our DFT code, 9 runs (156 atoms): 27 to 51 s each on one H100.", "the molecule H₂ in each method, in our DFT code (2 atoms): 42 s on one H200.", "r²SCAN force constants by finite differences, in our DFT code, 9 runs (156 atoms): 200 to 635 s each on 8 vCPUs (AMD EPYC, Intel Xeon)."]}